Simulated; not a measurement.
{"formula": "Cs2NpO2Cl4", "space_group": "C2/m", "property": "electric field gradients and quadrupole couplings", "method": {"name": "r²SCAN+U (U = 1 eV on Np)", "program": "dft", "known_error": "In our tests on 74 crystals, none a known magnet or with a U, 83 quadrupole couplings lay typically 10% from the measured ones, but small ones can be far off, and in four salts with nearly degenerate d orbitals Fe's Mössbauer splittings were mostly 1.6 to 3 times too large."}, "notes": ["The gradients are for atoms at rest. Vzz is the tensor's principal value of largest size. A coupling is the size of eQVzz/h, for the isotope's tabulated quadrupole moment Q (Stone, IAEA, INDC(NDS)-0833, 2021).", "Spin–orbit coupling is left out, which can move the gradients at and beside Np. In our tests it moved some heavy elements' by next to nothing, and Bi's in Bi₂Se₃ by over half.", "The gradients are those of the magnetic state, whose order, uneven filling of the orbitals or slight distortion can give a site a gradient or an asymmetry that the structure's symmetry forbids. Where it makes a site's atoms differ, the largest is given. An NQR line leaves out the hyperfine field of that order, which would split it.", "The remaining notes are on the crystal's structure and ground state.", "The ground state's moments on neptunium are the spins alone, without the orbital moments that spin–orbit coupling brings. The real moments on neptunium, and their order, may be quite different, or they may vanish.", "With spin–orbit coupling a gap in r²SCAN+U is usually too narrow, so it needn't be nearer the real one than the gap without.", "r²SCAN+U can choose the wrong magnetic order, or give one to a crystal that really has none."], "caution": "Some of these results are doubtful; see the notes after them.", "values": {"sites": {"Cs": {"Vzz_1e21_V_per_m2": 2.96, "asymmetry": 0.78, "isotope": "133Cs", "quadrupole_coupling_size_MHz": 0.245, "highest_NQR_line_MHz": 0.049}, "Np": {"Vzz_1e21_V_per_m2": null}, "O": {"Vzz_1e21_V_per_m2": 2.22, "asymmetry": 0.17, "isotope": "17O", "quadrupole_coupling_size_MHz": 1.38, "highest_NQR_line_MHz": 0.411}, "Cl": {"Vzz_1e21_V_per_m2": -6.18, "asymmetry": 0.93, "Vzz_axis": "at 89° to its shortest bond (to Np)", "isotope": "35Cl", "quadrupole_coupling_size_MHz": 12.2, "highest_NQR_line_MHz": 6.92}}}, "structure": {"cell": {"a": 11.988, "b": 7.691, "c": 5.871, "beta": 100.35}, "sites": [["Cs", "4i", 0.3344, 0, 0.6792], ["Np", "2a", 0, 0, 0], ["O", "4i", 0.1159, 0, 0.2304], ["Cl", "8j", 0.1, 0.2508, 0.7957]], "relaxed_in": "r²SCAN+U (U = 1 eV on Np)", "starting_structure": "a calculated one from the Alexandria database"}, "ground_state": {"method": "r²SCAN+U", "program": "dft", "energy_above_hull_meV_per_atom": 0, "magnetic_order": "ferromagnetic", "kind_of_order_is_decided_in_this_method": false}, "notes_on_the_results": {"notes": ["In 10²¹ V/m², Vzz comes out as +84.8 (asymmetry 0.11) at Np. That isn't given as a value, since the f shell may be partly filled, and this calculation can't be relied on for which of its orbitals are filled.", "By Löwdin's projections, Cl's p orbital along the axis of Vzz holds 1.87 electrons, and the two across it 1.75 each on average. These counts move charge from anions to cations, so they compare only between sites with like neighbours, and to about 0.03 electron. In our tests an imbalance of under 0.2 electron followed the gradient poorly.", "Where the asymmetry is near 1, Vzz's sign and axis say little.", "The remaining notes are on the crystal's structure and ground state.", "The magnetic order is undecided, since the lowest states are too close to rank with confidence.", "The gap depends on the order: in r²SCAN+U and on the same k-points, another state, with opposed spins and no net moment, has a gap that is 0.06 eV wider.", "The electrons with a U may settle in several states, and this is the lowest that a search found in this cell."]}, "run_times": {"this_property": ["r²SCAN+U single point with electric field gradients (9 atoms, 180 k-points, spin-polarised): 22 s on 16 vCPUs (Intel Xeon).", "r²SCAN+U single point (9 atoms, 180 k-points, spin-polarised): 17 s on 16 vCPUs (AMD EPYC).", "Together these used 10 vCPU-minutes."]}}